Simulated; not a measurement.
{"formula": "Ta2Ru3Sn2", "space_group": "R3m", "property": "effective masses", "method": {"name": "r²SCAN without spin–orbit coupling or phonons, as the bare bands' conductivity masses, averaged over each edge's carriers at 300 K", "program": "The DFT code and BoltzTraP2 26.3.1", "known_error": "We have no test on the edges of a gap that may lie between d levels, whose masses depend strongly on the functional."}, "notes": ["A carrier's mass is the harmonic mean over directions.", "The distance to the next band is the least at one k-point, among the states within 0.1 eV of the edge.", "Spin–orbit coupling on its heavy atoms can change the masses markedly.", "Coordinates of k are in the reciprocal axes of the conventional cell.", "The remaining notes are on the crystal's structure and ground state.", "In an intermetallic compound, boride, carbide or silicide of a transition metal, the gap in r²SCAN can be too wide as well as too narrow."], "caution": "Some of these results are doubtful; see the notes after them.", "values": {"electron_mass_mₑ": 0.34, "electron_masses_by_direction_mₑ": {"in the ab plane": 0.38, "along c": 0.29}, "electron_density_of_states_mass_mₑ": 0.74, "effective_density_of_conduction_states_at_300_K_per_cm3": 1.6e+19, "conduction_bottom_at": "zone-boundary point k = (0, 0.5, 1)", "distance_to_the_next_conduction_band_eV": 0.57, "hole_mass_mₑ": 0.68, "hole_masses_by_direction_mₑ": {"in the ab plane": 0.92, "along c": 0.44}, "hole_density_of_states_mass_mₑ": 1.2, "effective_density_of_valence_states_at_300_K_per_cm3": 3.5e+19, "valence_top_at": "Γ", "distance_to_the_next_valence_band_eV": 0.0}, "structure": {"cell": {"a": 4.431, "c": 21.524}, "sites": [["Ta", "3a", 0, 0, 0], ["Ta", "3a", 0, 0, 0.4939], ["Ru", "3a", 0, 0, 0.1239], ["Ru", "3a", 0, 0, 0.6198], ["Ru", "3a", 0, 0, 0.8724], ["Sn", "3a", 0, 0, 0.254], ["Sn", "3a", 0, 0, 0.743]], "relaxed_in": "r²SCAN", "starting_structure": "a calculated one from the Open Quantum Materials Database"}, "ground_state": {"method": "r²SCAN", "program": "dft", "energy_above_hull_meV_per_atom": 0, "magnetic_order": "none"}, "notes_on_the_results": {"notes": ["The gap of these bands, 0.49 eV, is well under HSE06's with spin–orbit coupling, 0.84, but HSE06 can overstate the gaps of such compounds, so either may be the nearer."]}, "run_times": {"this_property": ["r²SCAN single point with band energies, 5 runs (7 atoms, 196 k-points): from 11 s (bands at 1 k-point) to 27 s (bands at 255 k-points) on 4 vCPUs (AMD EPYC), summing to 1.7 min.", "r²SCAN single point with band energies, 2 runs (7 atoms, 196 k-points, bands at 320 k-points): 9 s each on 16 vCPUs (AMD EPYC).", "BoltzTraP2, band interpolation and Boltzmann transport (7 atoms, 4 bands, 735 irreducible k-points): 35 s on 4 vCPUs (AMD EPYC).", "Together these used 14 vCPU-minutes."]}}